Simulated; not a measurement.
{"film": "amorphous GeSe", "guest": "Li", "charge": "+1", "method": "Plane-wave PAW DFT in our DFT code, at Γ, in fixed periodic cells with one added atom of the guest. Many starts were proposed by a learned potential, and r²SCAN found every structure here, with a cutoff of 330 eV, coarse grids and a held total spin. Energies are single points at those structures, with a free spin and the program's search for lower electronic states, in r²SCAN, r²SCAN+rVV10 and PBEsol at 570 eV, and in HSE06 and DD-PBE0 at 510 eV. (The cutoffs are smooth, and the program's warnings quote their upper ends, 10% higher.) Another method may prefer another site, spin or path than r²SCAN's. DD-PBE0 is PBE0 with 1/ε∞ of exact exchange, here 0.11. A full shell with a wide gap was tested for a magnetic state only in r²SCAN. There is no spin–orbit coupling, and no thermal or zero-point term. A cell's highest filled and lowest empty Kohn–Sham levels are given where they lie at the guest, shifted for its images, which can put them outside the gap.", "cells": "The film is modelled by 6 periodic cells, with no surface, which were chosen from 10 for a low energy and a wide gap. First a learned NEP potential quenched them from the melt at a median rate of about 0.5 K/ps under 0.3 GPa, and the learned PET-MAD-S 1.6 annealed those. r²SCAN, in an earlier build of our DFT code, then aged each by keeping whichever of over 100 local disturbances lowered it, and r²SCAN+rVV10 relaxed it to zero stress. This record uses 2 of them.", "check_against_measurements": "This film and charge haven't been checked. In the method's main check, which it missed, singly charged ions' barriers in SiO₂ and As₂Se₃ were about a quarter too low. Six looser comparisons were from 56% too low to 31% too high, and four disputed or doubtful measurements were missed by factors of 2 to 9.", "known_errors": "Cells' barriers scatter by a median 21% of their mean. A missed chain leaves a barrier too high, and a missed site too low. Searched twice as hard from another seed, 11 barriers under 2.8 eV moved by a mean of 7% (37% at worst). Higher ones are usually too high: 11 moved by a mean of 12% (39% at worst), mostly downwards. The RPA, at r²SCAN's structures, differed from 113 full shells' barriers by a mean of 4%, and VASP's r²SCAN from 14 barriers by 1%. In cells four times as large, 9 barriers at charge +1 moved by a mean of 1.4%, and 3 other saddles weren't found again. Real films have rarer and deeper traps, and other defects, than a few small cells do.", "film_alone": {"atoms_in_a_cell": {"Ge": 52, "Se": 52}, "density_g_per_cm3": 4.72, "r²SCAN_permittivity_at_Γ_as_a_median_of_three_cells": {"static": 15.19, "optical": 8.98}, "gap_at_Γ_eV": {"r²SCAN": 0.98, "r²SCAN+rVV10": 0.97, "PBEsol": 0.78, "HSE06": 1.33, "DD-PBE0": 1.3}}, "definitions": "A cell's barrier is the highest top on the lowest chain of hops found that takes the guest from its lowest site to a site at least 10 Å away, and counts from the lowest site. The search, in r²SCAN, pulled the guest from the low sites in many directions, ran elastic bands between some of them, converged the saddles that mattered, and relaxed to both sides of each. The other methods were run only at the first site and r²SCAN's one or two highest tops, so they can miss their own highest. It's that atom's own barrier, with no field and no other defect. The charge is the whole cell's, and the barrier has no correction for its images. The film's strain energy is that of its atoms as they stand, with the guest taken away, over the untouched film. Its lasting change compares the last site with the first, each emptied and relaxed. Two of the film's atoms count as bonded up to 0.33 Å over their covalent radii's sum, unless both are Si, Ge, B or P and they share two or more N, O or C neighbours. A bond is listed as broken or made only if their distance also changes by over 0.5 Å, and a metal's contacts with metals, Si or Ge aren't listed.", "this_charge's_mean_energy_over_the_stablest_at_mid-gap_eV": {"r²SCAN": 0.0, "HSE06": 0.0}, "mean_barrier_eV": {"r²SCAN": 0.56, "r²SCAN+rVV10": 0.55, "PBEsol": 0.61, "HSE06": 0.58, "DD-PBE0": 0.61}, "methods_spread_percent_of_r²SCAN's": 11, "methods_agree_on_the_cells'_order": true, "rates": {"about": "log₁₀ of the rate a second of such a move, from each method's mean barrier, with an assumed prefactor of 10¹³ a second, no field, and the film and the charge unchanged. An error of 0.2 eV is 1.5 powers of ten at 400 °C.", "100 °C": {"r²SCAN": 5.4, "r²SCAN+rVV10": 5.6, "PBEsol": 4.8, "HSE06": 5.2, "DD-PBE0": 4.8, "r²SCAN's_slowest_and_fastest_cells": [4.6, 6.4]}, "400 °C": {"r²SCAN": 8.8, "r²SCAN+rVV10": 8.9, "PBEsol": 8.4, "HSE06": 8.7, "DD-PBE0": 8.4, "r²SCAN's_slowest_and_fastest_cells": [8.3, 9.3]}}, "by_cell": {"cell 1": {"search": "186 pulls and 8 bands met 47 sites and 19 converged saddles, in 6,705 force calls, of which the last 3,662 gained little or nothing.", "barrier_eV": {"r²SCAN": 0.49, "r²SCAN+rVV10": 0.49, "PBEsol": 0.5, "HSE06": 0.5, "DD-PBE0": 0.53}, "r²SCAN": {"lowest_site": {"film's_bonds_changed": "none", "neighbours_Å": "Se 2.61, Se 2.70, Se 2.70, Se 2.70", "guest's_Bader_charge_e": 0.9, "cell's_moment_μB": 0, "film's_strain_energy_eV": 0.14, "atoms_within_3.6_Å_of_the_guest_xyz": "Se 2.38 -0.87 0.63; Se -1.19 0.41 -2.39; Se 0.06 2.37 1.29; Se -1.75 -0.49 2.00; Se -0.06 -3.05 -1.35; Ge -2.21 -2.54 -0.06"}, "highest_top": {"distance_from_the_lowest_site_Å": 9.8, "film's_bonds_changed_since_then": "none", "neighbours_Å": "Se 2.52, Se 2.58, Ge 2.96", "guest's_Bader_charge_e": 0.9, "cell's_moment_μB": 0, "film's_strain_energy_eV": 0.15, "atoms_within_3.6_Å_of_the_guest_xyz": "Se -0.11 -1.94 1.61; Se 2.09 1.46 0.35; Ge -2.37 0.59 -1.67; Se -2.71 1.54 0.67; Ge 0.89 2.16 -2.26; Ge 0.77 3.11 1.47"}, "hops": [{"top_eV": 0.18, "neighbours_at_the_top_Å": "Se 2.53, Se 2.54, Ge 2.82, Se 2.85", "next_site_eV": 0.01, "neighbours_there_Å": "Se 2.54, Se 2.55, Se 2.57, Ge 2.65", "guest_moves_Å": 2.4, "film's_largest_move_Å": 0.4}, {"top_eV": 0.45, "neighbours_at_the_top_Å": "Se 2.47, Se 2.56, Se 2.83", "next_site_eV": 0.17, "neighbours_there_Å": "Se 2.53, Se 2.57, Ge 2.78, Se 2.79, Ge 2.90", "guest_moves_Å": 4.2, "film's_largest_move_Å": 0.2}, {"top_eV": 0.24, "neighbours_at_the_top_Å": "Se 2.53, Ge 2.63, Se 2.63, Se 2.76, Se 3.04", "next_site_eV": 0.16, "neighbours_there_Å": "Se 2.64, Se 2.65, Se 2.65, Ge 2.73, Se 2.79", "guest_moves_Å": 2.3, "film's_largest_move_Å": 0.3}, {"top_eV": 0.49, "neighbours_at_the_top_Å": "Se 2.52, Se 2.58, Ge 2.96", "next_site_eV": 0.37, "neighbours_there_Å": "Se 2.46, Se 2.59, Se 2.67, Se 2.71, Ge 3.03", "guest_moves_Å": 3.3, "film's_largest_move_Å": 0.3}], "film's_bonds_changed_at_the_end": "none", "lasting_change_in_the_film_eV": 0.0}}, "cell 2": {"search": "154 pulls and 13 bands met 54 sites and 28 converged saddles, in 6,848 force calls, of which the last 3,682 gained little or nothing.", "barrier_eV": {"r²SCAN": 0.62, "r²SCAN+rVV10": 0.61, "PBEsol": 0.72, "HSE06": 0.67, "DD-PBE0": 0.69}, "r²SCAN": {"lowest_site": {"film's_bonds_changed": "none", "neighbours_Å": "Se 2.62, Se 2.66, Se 2.75, Se 2.79, Se 2.93", "guest's_Bader_charge_e": 0.9, "cell's_moment_μB": 0, "film's_strain_energy_eV": 0.12, "atoms_within_3.6_Å_of_the_guest_xyz": "Se 2.42 0.85 -0.56; Se -0.37 -2.59 -0.49; Se -2.56 0.54 0.85; Se -1.25 0.57 -2.42; Se 0.09 -0.79 2.82; Ge 0.21 -2.96 1.79; Ge 3.19 -1.39 -0.90"}, "highest_top": {"distance_from_the_lowest_site_Å": 7.5, "film's_bonds_changed_since_then": {"broken": {"Ge–Se": 1}, "made": {"Ge–Se": 1}}, "neighbours_Å": "Se 2.58, Se 2.64", "guest's_Bader_charge_e": 0.92, "cell's_moment_μB": 0, "film's_strain_energy_eV": 0.13, "atoms_within_3.6_Å_of_the_guest_xyz": "Se 1.61 -1.93 -0.61; Se 1.83 1.75 0.74; Se -3.20 -0.54 0.51; Ge -0.60 -0.53 3.42; Se 1.34 1.81 -2.78"}, "hops": [{"top_eV": 0.61, "neighbours_at_the_top_Å": "Ge 2.53, Se 2.53, Se 2.73, Se 2.82, Ge 3.02, Ge 3.04", "next_site_eV": 0.23, "neighbours_there_Å": "Se 2.56, Se 2.59, Se 2.62, Ge 2.74", "guest_moves_Å": 6.2, "film's_largest_move_Å": 0.8, "lesser_sites_passed": 2}, {"top_eV": 0.62, "neighbours_at_the_top_Å": "Se 2.58, Se 2.64", "next_site_eV": 0.38, "neighbours_there_Å": "Se 2.57, Se 2.59, Se 2.69, Se 2.94", "guest_moves_Å": 3.5, "film's_largest_move_Å": 0.7}, {"top_eV": 0.61, "neighbours_at_the_top_Å": "Se 2.39, Se 2.40, Se 2.44", "next_site_eV": 0.44, "neighbours_there_Å": "Se 2.56, Se 2.62, Se 2.66, Se 2.76, Ge 2.83, Se 3.02", "guest_moves_Å": 2.6, "film's_largest_move_Å": 0.8, "lesser_sites_passed": 1}], "film's_bonds_changed_at_the_end": "none", "lasting_change_in_the_film_eV": 0.0}}}, "run_times": ["further relaxations at one charge, in r²SCAN at the searches' cutoff, in our DFT code, 2 runs (105 atoms): 94 to 96 s each on one H100.", "a stretch of the search for hops, in r²SCAN at the searches' cutoff, in our DFT code, 2 runs (105 atoms): 874 to 918 s each on one H100.", "single points in r²SCAN, with the search for lower states, in our DFT code, 6 runs (104 to 105 atoms): 185 to 1,300 s each on 8 vCPUs (AMD EPYC 9755).", "single points in r²SCAN, then r²SCAN+rVV10, then PBEsol, with the search for lower states, in our DFT code, 6 runs (105 atoms): 410 to 574 s each on 8 vCPUs (AMD EPYC 9755).", "single points in HSE06, then DD-PBE0, with the search for lower states, in our DFT code, 6 runs (105 atoms): 44 to 60 s each on one H100.", "relaxations of the film with the guest taken out, in r²SCAN at the searches' cutoff, in our DFT code, 2 runs (104 atoms): 339 to 410 s each on 4 vCPUs (AMD EPYC 9755)."]}